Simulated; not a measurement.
{"formula": "Ca2Ge", "space_group": "Fm-3m", "property": "band gap", "method": {"name": "HSE06, without phonons or spin–orbit coupling, but for the values that name the coupling", "program": "dft", "known_error": "In our tests on 150 semiconductors to which it gave 1 to 4 eV, HSE06 missed the measured gap by 0.3 eV on average, and was up to about 1 eV too narrow in ionic ones."}, "notes": ["HSE06's band edges were sought on its k-mesh, at points where the ground state's bands lie at or near their edges, and where its own levels pointed to a narrower gap. So a place that symmetry doesn't fix is usually taken from those bands, and is only rough.", "Coordinates of k are in the reciprocal axes of the conventional cell."], "values": {"band_gap_eV": 1.03, "gap_type": "indirect", "valence_top_at": "near k = (0.67, 0.67, 0)", "conduction_bottom_at": "X", "least_direct_gap_eV": 1.08, "least_direct_gap_at": "X", "band_gap_with_spin_orbit_eV": 1.01}, "structure": {"cell": {"a": 7.172}, "sites": [["Ca", "8c", 0.25, 0.25, 0.25], ["Ge", "4a", 0, 0, 0]], "relaxed_in": "r²SCAN", "starting_structure": "a calculated one from the Materials Project"}, "ground_state": {"method": "r²SCAN", "program": "dft", "energy_above_hull_meV_per_atom": 0, "band_gap_eV": 0.82, "magnetic_order": "none"}, "notes_on_the_results": {"notes": ["The gap with spin–orbit coupling is HSE06's, less the 0.02 eV that the coupling takes from the gap in r²SCAN on this structure."]}, "run_times": {"this_property": ["HSE06 single point with band energies (3 atoms, 6×6×6 k-mesh, bands at 3 k-points): 16 s on 16 vCPUs (AMD EPYC).", "r²SCAN+SOC single point with band energies (3 atoms, 6×6×6 k-mesh, with a search for the band edges over many further k-points): 9 s on 4 vCPUs (AMD EPYC).", "Together these used 4.9 vCPU-minutes.", "Of these, the runs added for a study of the band edges with spin–orbit coupling (methods run: r²SCAN+SOC) used 36 vCPU-seconds.", "A calculation may also rest on runs that weren't added for it."]}}